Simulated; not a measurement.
{"formula": "Ti2Co2Ir2GaAl", "space_group": "P-4m2", "property": "surface energy and work function", "of": {"face": "(1 0 0)", "terminations": ["TiCoIrAl, with TiCoIrGa at 2.12 Å beneath it as cut", "TiCoIrGa, with TiCoIrAl at 2.12 Å beneath it as cut"]}, "method": {"name": "r²SCAN on a slab", "program": "dft", "known_error": "In our r²SCAN tests on four faces of Fe and Ni, work functions were 0.25 to 1.0 eV too low, and Fe's mean surface energy matched measurement; other magnets' are untested."}, "notes": ["The slab was started in the crystal's magnetic order, and no other was tried at the face.", "The surface stress is rough: in our test on one face of a metal, it went from 0.8 to 1.9 N/m with the mesh and the thickness.", "The moments are sizes, for each element's outermost atoms, however deep those lie. Each is within a sphere whose radius is about 0.4 of its atom's shortest bond, so a change in that bond at the face changes the value by that alone.", "The slab's two sides differ, so its energy and stress are their means, and any pair of numbers is in the order of the terminations.", "The slab is bare and stoichiometric. A learned potential (PET-OMat) chose its cut and starting positions, from which r²SCAN relaxed it, with its middle held. A reconstruction may have been missed, and no other thickness was tried.", "The values leave out spin–orbit coupling.", "The remaining notes are on the crystal's structure and ground state.", "r²SCAN can give a metal moments that are too large, or that the real one lacks, and can choose the wrong order."], "values": {"mean_surface_energy_J_per_m2": 2.31, "work_function_eV": [4.57, 4.47], "mean_tensile_surface_stress_averaged_over_directions_N_per_m": 3.3, "outer_atoms_move_out_from_slab_middle_A": [{"Ti": -0.01, "Co": -0.12, "Ir": -0.08, "Al": 0.08}, {"Ti": 0.0, "Co": -0.13, "Ir": -0.11, "Ga": 0.13}], "moment_within_spheres_of_topmost_atoms_μB": [{"Co": 1.48}, {"Co": 1.45}], "their_moment_within_spheres_in_the_crystal_μB": [{"Co": 1.44}, {"Co": 1.44}]}, "structure": {"cell": {"a": 4.235, "c": 6.01}, "sites": [["Ti", "1a", 0, 0, 0], ["Ti", "1c", 0.5, 0.5, 0.5], ["Co", "2g", 0, 0.5, 0.2502], ["Ir", "2g", 0, 0.5, 0.7467], ["Ga", "1b", 0.5, 0.5, 0], ["Al", "1d", 0, 0, 0.5]], "relaxed_in": "r²SCAN", "starting_structure": "a calculated one from the Open Quantum Materials Database", "slab": {"atoms": 24, "thickness_A": 12.7, "surface_cell": {"a": 4.24, "b": 6.01, "gamma": 90.0}}}, "ground_state": {"method": "r²SCAN", "program": "dft", "energy_above_hull_meV_per_atom": 0, "magnetic_order": "antiferromagnetic"}, "notes_on_the_results": {"notes": ["The cut breaks 15.7 Co–Ir (2.99 Å), 7.9 Ti–Al (2.99 Å), 7.9 Ti–Co (2.60 Å), 7.9 Ti–Ga (2.99 Å), 7.9 Ti–Ir (2.59 to 2.61 Å), 3.9 Co–Al (2.60 Å), 3.9 Co–Ga (2.60 Å), 3.9 Ir–Al (2.59 Å) and 3.9 Ir–Ga (2.61 Å) bonds per nm², for the two new faces together."]}, "run_times": {"this_property": ["The learned potential PET-OMat, first guess at the structure, which DFT may not use (8 atoms): 11 s on 4 vCPUs (AMD EPYC).", "The learned potential PET-OMat, screening and relaxations of candidate slabs, 4 runs (at most 96 atoms): from 20 s (1 face) to 2.2 min (13 faces) on 16 vCPUs (AMD EPYC), summing to 3.7 min.", "r²SCAN relaxation in a fixed cell, 5 runs (spin-polarised, cell with vacuum): from 45 s (16 atoms, 81 k-points, 5 steps) to 3.8 min (32 atoms, 49 k-points, 6 steps) on 16 vCPUs, summing to 10 min.", "r²SCAN single point, 9 runs (spin-polarised): from 55 s (8 atoms, 1,872 k-points) to 6.8 min (24 atoms, 104 k-points, cell with vacuum) on 16 vCPUs, summing to 19 min.", "Together these used 8.9 vCPU-hours.", "These runs were for 5 cuts of its faces together."]}}